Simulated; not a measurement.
{"title": "A matched pair for the selective deposition of Mo: Mo(cht)(CO)₃, with hexyne as the inhibitor, on Mo(110) and on Si₃N₄", "precursor": "Mo(cht)(CO)₃ [tricarbonyl(cycloheptatriene)molybdenum]", "inhibitor": "hexyne [3-hexyne]", "co-reactant": "H₂ [hydrogen]", "series": ["Selective deposition: each precursor, after hexyne [3-hexyne], on two surfaces. The first is bare Mo(110), and the second is amorphous Si₃N₄ with 4.3 NH₂ and 4.3 NH per nm²", "Selective deposition: Mo(cht)(CO)₃ [tricarbonyl(cycloheptatriene)molybdenum], after each inhibitor, on two surfaces. The first is bare Mo(110), and the second is amorphous Si₃N₄ with 4.3 NH₂ and 4.3 NH per nm²"], "method": "Plane-wave PAW DFT, on periodic slabs. Learned potentials quenched any glass and proposed the poses and paths, and r²SCAN+rVV10 refined the lowest, so it gives the structures, bond lengths and charges. The other functionals' energies are single points on those structures, with hybrids only where the slab has a gap. A lower pose or path may exist, and only a few sorts of first reaction were searched. On a layer those were up to three sorts at what is left of the surface, and one attack on the inhibitor.", "known_errors": "Such calculations failed our test of whether they predict a measured selectivity. A kinetic rule, which we fixed beforehand, turned their energies into a call of growth on one surface, on the other, or with no selectivity. It was right for 22 of 50 published cases (44%), where always saying “no selectivity” is right for 25. Of the 25 selective cases it got 6 and had 3 backwards, and it called 9 of the other 25 selective. Where all the functionals agreed it was right for 19 of 38. On 24 further cases it got 11, as does that same guess. This tests the slabs, the energies and that rule together, and says nothing of any one energy's accuracy. The simpler comparisons of rates that are given here weren't tested themselves, and neither they nor the methods' agreement should be read as a forecast of whether or where a film grows. Each surface is one small, ideal patch, which is taken to stay as it is. A rate is that of the most reactive site that was found, however scarce, so a face with few such sites can seem as reactive as one with many. Steps, grain boundaries, dirt, later reactions, the precursor's decomposition in the gas and the growth of nuclei are left out, so a ratio of first steps' rates isn't a film's selectivity. This method's transition states missed our check against measurements: r²SCAN+rVV10 put 18 of 19, mostly of small molecules on silicon and metals, lower against the gas than experiments do, and was off by 0.38 eV on average (76% of their mean size, or 3.7 decades in a rate at 250 °C), and rev-vdW-DF2 by 0.30 eV (59%). A second check judged r²SCAN+rVV10's mean errors by pass marks that we fixed beforehand. Its measurements are mostly of small molecules, and its desorptions mostly of weakly bound ones, near 200 K. The 55 free-energy barriers to desorption from metals were 22% off, mostly too high, which passes, but is no better than guessing one value for all (rev-vdW-DF2 was 30% off, mostly too low, and misses). Without Au and Ag r²SCAN+rVV10's error is 32%, which would miss. The 31 on bare oxides and graphite were 18% off, which passes (rev-vdW-DF2 was 29% off, and misses). The 20 prefactors of desorption were 1.5 decades off, mostly too high, which only just passes, but is no better than guessing one value for all. The 16 free-energy barriers to a first reaction on metals were 26% off, mostly too low, which misses (rev-vdW-DF2 was 26% off, mostly too low, and misses). The 14 free-energy barriers to a layer's decomposition on metals were 51% off, mostly too high, which misses, and is no better than guessing one value for all (rev-vdW-DF2 was 50% off, and misses). The worst was four times too high, in a perfect layer that left its fragments no free site, and 3 more layers gave no value. The 10 chances that a precursor reacts at a collision were 4.2 decades off, too high in 8, which misses, and is no better than guessing one value for all (rev-vdW-DF2 was 4.0 decades off, too high in 8, and misses). About half of those references are our estimates from the dose that saturates a face, whereas the calculation is for its best site. The 12 chances that H₂ or CH₄ reacts at a collision with a metal were 1.6 decades off, too high in 12, which passes (rev-vdW-DF2 was 1.0 decades off, too high in 10, and passes). The 43 full layers' densities were 27% off, which misses. On metals the outcome was right for 42 of 43 molecules that react on heating, and 18 of 27 that leave whole, which misses. Another 5 of its slowest cases hadn't ended. No rate was checked for a precursor of Mo, Ru or Hf, on a native oxide, or for any precursor on a layer. The Si₃N₄ slab isn't in its lowest form. The values here count from the slab as it was prepared, unless they say otherwise.", "definitions": "Energies are electronic ones, in eV, with no zero-point term. A binding energy, a top and a reaction energy count from the surface and the molecule apart, and are negative where they lie lower. A reaction's top is its highest saddle, or what stands in for one, and its products may lie higher still. Its barrier is that top above the whole molecule's bound state, as it's given. No barrier was searched between that state and the gas or a path's start, so the desorption barrier is taken as the binding's size. A reaction's values are those of the site where its path was followed, and its product may lie lower at another. A table of the fastest reaction's rates takes each method's own fastest at each temperature. But on a layer each reaction's way in from the gas was followed too, and gives the top where it's the harder step. A layer's loss counts from the intact layer, with any co-reactant apart. It's that of one of the better-held molecules, so a weaker one may go sooner, and the last ones later. A method that has no value for it is given r²SCAN+rVV10's in the fates. Those and the uptakes are a freshly dosed layer's, before any co-reactant. A star marks what is bound to the surface, and ·H a molecule or ligand that has taken up a hydrogen.", "rates": {"about": "Rates are by transition-state theory, from each named method's energies on r²SCAN+rVV10's structures, with a value for each temperature. The spread is the range of the methods' logarithms. rev-vdW-DF2 and optB88-vdW are close kin, so their agreement shows little. Gases are ideal, with their translation, rigid rotation, symmetry number and spin. Calculated vibrations are r²SCAN+rVV10's harmonic ones, of the whole molecule and of the surface's light atoms that it engages. A small imaginary one counts as real, and any under 50 cm⁻¹ is raised to that. Estimated vibrations come from a rule of ours, which turns a gas's rigid motions into soft vibrations and is fitted to calculated ones, so their prefactors are only typical ones. On 919 calculated states, most of them outside that fit, it misses the free energy's thermal part by 12% on average (about 13-fold in a rate at 280 °C), and by far more with bulky ligands, so it's shifted to match a like calculated state where there is one. For a bulky precursor that is bonded or reacting on an insulator's layer, that shift instead comes from fits of ours to how tightly its structure is held, made on about 4,000 calculated states. With each face left out in turn, they miss those states' thermal part by 5% on average (about threefold in a rate at 250 °C). They're less sure in the most crowded states, and at a top that is no saddle. On a conductor's layer the same fits are used, and are less sure, since they were made on insulators. They're corrected there by half of their mean miss on the clean face, for that precursor or else for others. Every site is taken to cover 0.2 nm², to match the calculated one, to ignore its neighbours and to trap each molecule that strikes it while it's empty. Desorption follows from that by detailed balance. “At once” marks a constant over kT/h, about 10¹³ s⁻¹, where this theory fails and no spread is given. A reaction's rate is how fast an unreacted site is converted for good, if that were its only reaction. A product can fall back until its by-product leaves, or until a further step uses it up, which is assumed to take a second. Only the time that a site spends unreacted is counted, so a rate can exceed that step's. A layer's group that leaves as a molecule counts as lost only once it's in the gas. An H atom that splits off an arriving molecule on a metal is assumed not to return. The rate includes the wait for a molecule, so it can't exceed the collisions, and methods that all reach that limit may still differ on the barrier. Tunnelling, other conformers and a weakly bound molecule's free gliding are left out, so the spread isn't the whole error. These are single steps on an ideal face, and not rates of growth.", "celsius": [150, 250, 350], "pressures_Pa": {"precursor": 10, "inhibitor": 100, "co-reactant": 100}}, "surfaces": {"Mo(110)": {"is": "bare Mo(110)", "work_function_eV": {"r²SCAN+rVV10": 4.74}}, "Si₃N₄": {"is": "amorphous Si₃N₄ with 4.3 NH₂ and 4.3 NH per nm²", "note": "This is one patch of 1.2 nm² of one glass, whose sites differ from each other and from other patches'. Its top has tetrahedra that share an edge, which may be unusually reactive.", "slab's_band_edges_from_the_vacuum_eV": {"r²SCAN+rVV10": {"highest_filled": -4.53, "lowest_empty": -0.76}, "HSE06-D3(BJ)": {"highest_filled": -5.15, "lowest_empty": -0.75}}}}, "precursor_on_the_clean_surfaces": {"Mo(110)": {"cell": "1.12 nm², 64 atoms before the gas, 3×3 k-points and 540 eV", "doubts": ["Some of these results are doubtful; see the notes after them."], "whole_molecule": {"held_by": "4 bonds between its Mo and the face's Mo, 10 bonds between its C and the face's Mo and 4 bonds between its O and the face's Mo", "shortest_distances_Å": {"its Mo to the face's Mo": 2.72, "its C to the face's Mo": 2.2, "its O to the face's Mo": 2.12}, "its_most_stretched_bond": "Mo–C, by 48%", "bader_charge_of_the_bound_molecule_e": -2.9, "binding_energy_eV": {"r²SCAN+rVV10": -5.95, "rev-vdW-DF2": -5.33, "optB88-vdW": -4.95, "spread": "1.00 eV (17%)"}, "vibrations": "calculated", "desorption": {"log10_prefactor_per_second_at_250_C": 20.7, "log10_rate_constant_per_second": {"r²SCAN+rVV10": [-52.1, -38.1, -28.7], "rev-vdW-DF2": [-44.7, -32.1, -23.7], "optB88-vdW": [-40.2, -28.5, -20.6], "spread": [11.9, 9.6, 8.1]}}}, "fastest_reaction_by_r²SCAN+rVV10_at_250_C": {"equation": "Mo(cht)(CO)₃ → Mo(cht)(CO)₂* + CO*", "doubts": ["Some of these results are doubtful; see the notes after them."], "sort": "scission of its Mo–CO bond", "lengths_at_its_top_Å": {"Mo–C, parting": 2.58}, "bader_charge_of_the_gas's_atoms_at_its_end_e": -3.26, "reaction_energy_eV": {"r²SCAN+rVV10": -6.26, "rev-vdW-DF2": -5.57, "optB88-vdW": -5.29, "spread": "0.97 eV (15%)"}, "vibrations": "calculated", "log10_prefactor_per_second_at_250_C": 12.4, "notes_on_the_results": {"doubts": ["By r²SCAN+rVV10 at 250 °C its product mostly falls back, so its rate rests on the assumed further step, and would be higher if that is quicker, as when its parts move apart on the metal or one of them desorbs.", "One of its bonds parts where no saddle was located, so its saddle is that of another stage.", "Its reaction energy is that of a lower form of the product, to which no way was calculated."]}}, "notes_on_the_results": {"doubts": ["The bound molecule has a bond far longer than in the gas (Mo–C, by 48%), so it's only loosely called whole. Its binding, and the barriers that count from it, are those of a molecule that has already opened or partly come apart."]}}}, "inhibitor_on_the_clean_surfaces": {"Mo(110)": {"cell": "1.12 nm², 64 atoms before the gas, 3×3 k-points and 510 eV", "whole_molecule": {"held_by": "6 bonds between its C and the face's Mo", "shortest_distances_Å": {"its C to the face's Mo": 2.14}, "its_most_stretched_bond": "C–C, by 17%", "bader_charge_of_the_bound_molecule_e": -1.14, "binding_energy_eV": {"r²SCAN+rVV10": -4.51, "rev-vdW-DF2": -4.14, "optB88-vdW": -4.0, "spread": "0.51 eV (11%)"}, "vibrations": "calculated", "desorption": {"log10_prefactor_per_second_at_250_C": 18.9, "log10_rate_constant_per_second": {"r²SCAN+rVV10": [-34.8, -24.5, -17.6], "rev-vdW-DF2": [-30.3, -20.9, -14.5], "optB88-vdW": [-28.7, -19.6, -13.4], "spread": [6.1, 4.9, 4.2]}}}, "fastest_reaction_by_r²SCAN+rVV10_at_250_C": {"equation": "hexyne → C₆H₉* + H*, by C–H scission", "doubts": ["Some of these results are doubtful; see the notes after them."], "sort": "scission of one of its C–H bonds", "lengths_at_its_top_Å": {"C–H, parting": 1.64}, "bader_charge_of_the_gas's_atoms_at_its_end_e": -1.77, "reaction_energy_eV": {"r²SCAN+rVV10": -4.54, "rev-vdW-DF2": -4.16, "optB88-vdW": -4.0, "spread": "0.54 eV (12%)"}, "vibrations": "calculated", "log10_prefactor_per_second_at_250_C": 13.2, "notes_on_the_results": {"doubts": ["By r²SCAN+rVV10 at 250 °C its H could return within a second, so its rate holds only if that H is carried off.", "Its reaction energy is that of a lower form of the product, to which no way was calculated."]}}}, "Si₃N₄": {"cell": "1.16 nm², 105 atoms before the gas, 1×1 k-points and 510 eV", "whole_molecule": {"held_by": "no bond or hydrogen bond, going by distances", "shortest_distances_Å": {"its C to the face's H": 2.4}, "bader_charge_of_the_bound_molecule_e": 0.0, "binding_energy_eV": {"r²SCAN+rVV10": -0.74, "rev-vdW-DF2": -0.69, "optB88-vdW": -0.89, "HSE06-D3(BJ)": -0.83, "ωB97M-V": -0.82, "spread": "0.20 eV (27%)"}, "vibrations": "calculated", "desorption": {"log10_prefactor_per_second_at_250_C": 16.9, "log10_rate_constant_per_second": {"r²SCAN+rVV10": [9.3, 10.7, 11.7], "rev-vdW-DF2": [9.9, 11.2, 12.1], "optB88-vdW": [7.5, 9.3, 10.5], "HSE06-D3(BJ)": [8.3, 9.9, 11.0], "ωB97M-V": [8.4, 10.0, 11.1], "spread": [2.4, 1.9, 1.6]}}}, "fastest_reaction_by_r²SCAN+rVV10_at_250_C": {"equation": "N–H* + hexyne → N–(hexyne·H)*", "doubts": ["Some of these results are doubtful; see the notes after them."], "sort": "addition of the face's N–H across its C≡C bond", "lengths_at_its_top_Å": {"N–H, parting": 1.05, "H–C, forming": 1.93, "C–N, forming": 1.87}, "bader_charge_of_the_gas's_atoms_at_its_end_e": 0.39, "reaction_energy_eV": {"r²SCAN+rVV10": -1.73, "rev-vdW-DF2": -1.67, "optB88-vdW": -1.76, "HSE06-D3(BJ)": -1.84, "ωB97M-V": -1.67, "spread": "0.17 eV (10%)"}, "vibrations": "calculated", "log10_prefactor_per_second_at_250_C": 11.1, "notes_on_the_results": {"doubts": ["Its reaction energy is that of a lower form of the product, to which no way was calculated."]}}, "other_reactions": [{"equation": "hexyne → C₆H₁₀*, with new covalent bonds", "doubts": ["Some of these results are doubtful; see the notes after them."], "r²SCAN+rVV10": {"reaction_energy_eV": -1.77}, "notes_on_the_results": {"doubts": ["Bonds changed as its surface was relaxed, so that may differ from its description.", "Its reaction energy is that of a lower form of the product, to which no way was calculated."]}}]}}, "inhibitor_layers": {"Mo(110)": {"form": "a layer of C₆H₉ from hexyne, held by C–Mo bonds (hexyne → C₆H₉* + ½ H₂)", "molecules_in_the_cell": 5, "molecules_per_nm2": 3.3, "height_Å": 4.7, "bonds_to_the_face": {"C–Mo": {"for_each_molecule": 7.2, "mean_Å": 2.26}}, "share_of_the_face_hidden_from_above": 0.96, "widest_opening_from_above_Å": 0.9, "widest_opening_with_one_missing_Å": 2.6, "energy_of_adding_the_first_eV": {"r²SCAN+rVV10": -3.76, "rev-vdW-DF2": -3.53, "optB88-vdW": -3.39, "spread": "0.37 eV (10%)"}, "loss_by_H₂": {"equation": "C₆H₉* + H₂ → hexyne + H*", "doubts": ["Some of these results are doubtful; see the notes after them."], "note": "In r²SCAN+rVV10 its top is crossed far faster than this, and the rate is set by the escape of what leaves.", "reaction_energy_with_the_by_product_adsorbed_eV": {"r²SCAN+rVV10": -1.22, "rev-vdW-DF2": -1.0, "optB88-vdW": -1.0, "spread": "0.22 eV (18%)"}, "reaction_energy_with_the_by_product_in_the_gas_eV": {"r²SCAN+rVV10": 1.8, "rev-vdW-DF2": 1.67, "optB88-vdW": 1.59, "spread": "0.21 eV (12%)"}, "vibrations": "calculated", "log10_rate_per_molecule_per_second": {"r²SCAN+rVV10": [-17.2, -10.0, -5.6], "rev-vdW-DF2": [-13.1, -7.2, -4.3], "optB88-vdW": [-11.5, -6.4, -3.7], "spread": [5.7, 3.6, 1.9]}, "notes_on_the_results": {"doubts": ["Its path passes through a minimum at -1.17 eV in r²SCAN+rVV10, and its rate includes the wait there, with another state's vibrations standing in for that minimum's.", "One of its bonds parts where no saddle was located, so its saddle is that of another stage.", "Its saddle is very loose, or another motion's.", "The layer is crowded, in that its weakest molecule gains 1.1 eV less than a lone one in r²SCAN+rVV10. Any one molecule's loss can relieve that, so a fast loss may only thin the layer."]}}}, "Si₃N₄": {"no_layer": "No layer was built, since by r²SCAN+rVV10 the whole molecule leaves within a second even at 100 °C, and no reaction that was found would leave a lasting product within an hour at 1 kPa and up to 400 °C."}}, "precursor_on_a_full_layer": {"Mo(110)": {"cell": "1.54 nm², with 163 atoms in the slab and its layer, 2×2 k-points and a cutoff of 540 eV", "not_searched": ["No attack on the inhibitor was searched, since none of the usual sorts suits it and this precursor."], "whole_molecule": {"held_by": "no bond or hydrogen bond, going by distances", "shortest_distances_Å": {"its Mo to an inhibitor's H": 3.14}, "height_of_its_Mo_above_the_undisturbed_layer's_highest_heavy_atom_Å": 3.1, "bader_charge_of_the_bound_molecule_e": -0.01, "binding_energy_eV": {"r²SCAN+rVV10": -0.69, "rev-vdW-DF2": -0.58, "optB88-vdW": -0.81, "spread": "0.23 eV (33%)"}, "vibrations": "estimated", "desorption": {"log10_prefactor_per_second_at_250_C": 17.9, "log10_rate_constant_per_second": {"r²SCAN+rVV10": [11.0, 12.3, "at once"], "rev-vdW-DF2": [12.3, "at once", "at once"], "optB88-vdW": [9.6, 11.2, 12.3], "spread": [2.7, null, null]}}}, "fastest_reaction_by_r²SCAN+rVV10_at_250_C": {"equation": "Mo(cht)(CO)₃ → Mo(cht)(CO)₂* + CO*", "doubts": ["Some of these results are doubtful; see the notes after them."], "sort": "scission of its Mo–CO bond", "lengths_at_its_top_Å": {"Mo–C, parting": 2.49}, "reaction_energy_eV": {"r²SCAN+rVV10": -0.44, "rev-vdW-DF2": -0.13, "optB88-vdW": -0.37, "spread": "0.31 eV (70%)"}, "vibrations": "estimated", "log10_prefactor_per_second_at_250_C": 11.4, "notes_on_the_results": {"doubts": ["Its saddle wasn't followed down to the reactants and the products."]}}}}, "precursor_on_a_layer_with_one_molecule_missing": {"Mo(110)": {"cell": "1.54 nm², with 148 atoms in the slab and its layer, 2×2 k-points and a cutoff of 540 eV", "not_searched": ["No further reaction was searched, since in the learned potential the precursor reacts freely with the face itself."], "whole_molecule": {"held_by": "bonding of its O to the face's Mo", "shortest_distances_Å": {"its O to the face's Mo": 2.28}, "height_of_its_Mo_above_the_undisturbed_layer's_highest_heavy_atom_Å": 1.7, "bader_charge_of_the_bound_molecule_e": -0.18, "binding_energy_eV": {"r²SCAN+rVV10": -0.67, "rev-vdW-DF2": -0.49, "optB88-vdW": -0.77, "spread": "0.28 eV (42%)"}, "vibrations": "estimated", "desorption": {"log10_prefactor_per_second_at_250_C": 18.4, "log10_rate_constant_per_second": {"r²SCAN+rVV10": [10.4, 11.9, 13.0], "rev-vdW-DF2": [12.4, "at once", "at once"], "optB88-vdW": [9.2, 11.0, 12.1], "spread": [3.2, null, null]}}}}}, "comparison": {"about": "These are calculated steps on ideal slabs, and no forecast of whether or where a film grows, even where the methods agree. A rule that we built on such steps called 22 of 50 published cases of selective deposition rightly (44%), where always saying “no selectivity” gets 25. What follows comes from the same states as the rates above. The precursor's uptake is how often an empty site gains it for at least a second. Where the bound molecule stays that long, every collision is assumed to count, less any that a calculated saddle before that state turns back. Otherwise it's the collisions times the chance of its likeliest reaction that leaves its central atom there. It has a range where a product can fall back or carry that atom off, or where the whole molecule, if it ignored its neighbours, would fill most sites but leaves within a second, as the further step that uses that state up takes a second or no time. Where r²SCAN+rVV10 has a by-product leave within that second, its calculated exit is the further step, and gives no range. By our own criterion the inhibitor stays where a lone molecule takes the layer's form within 100 s at 100 Pa, and then can't return to the gas within a second. A form that loses an H to a metal, or an acidic one to a bare metallic nitride's N or a metal's adsorbed O (whose hop to the metal is assumed), stays instead unless it's over 0.2 eV uphill in free energy, with that H adsorbed or gone as H₂ at 0.1 Pa, and always where we lack the H's energy. The layer is then taken to be complete, unless heat removes one of its molecules, or takes one over the top of a scission on a metal (other than a β hydrogen's), within a second, which may only thin it, and the precursor then has no rate. Nor has it where a form that wouldn't last crosses such a top, or loses one of two fragments other than H, sooner than it returns to the gas. Otherwise, where no form stays the surface is taken to be clean, though a few molecules may still break there, and where only another form does, whose layer wasn't calculated, the precursor has no rate. A layer is full by our own cut-off on what a further molecule gains, and a missing molecule's site is as it was before the inhibitor came. Further bonds, cross-links and reactions of a molecule's leftover ligands are left out, and only a few sorts of loss were searched. A form that has given off a by-product is assumed not to return, though on a hydroxylated oxide it might, by taking a neighbouring OH's proton.", "the_inhibitor's_fate": {"Mo(110)": {"note": "These leave out its decomposition, which has no calculated rate.", "r²SCAN+rVV10": ["stays unless it decomposes", "stays unless it decomposes", "stays unless it decomposes"], "rev-vdW-DF2": ["stays unless it decomposes", "stays unless it decomposes", "stays unless it decomposes"], "optB88-vdW": ["stays unless it decomposes", "stays unless it decomposes", "stays unless it decomposes"]}, "Si₃N₄": {"r²SCAN+rVV10": ["reacts too slowly to stay", "reacts too slowly to stay", "reacts too slowly to stay"], "rev-vdW-DF2": ["reacts too slowly to stay", "reacts too slowly to stay", "reacts too slowly to stay"], "optB88-vdW": ["reacts too slowly to stay", "reacts too slowly to stay", "reacts too slowly to stay"], "HSE06-D3(BJ)": ["reacts too slowly to stay", "reacts too slowly to stay", "reacts too slowly to stay"], "ωB97M-V": ["reacts too slowly to stay", "reacts too slowly to stay", "reacts too slowly to stay"]}}, "log10_of_the_precursor's_uptake_on_Mo(110)_over_that_on_Si₃N₄": {"without the inhibitor": {"r²SCAN+rVV10": ["6.9 to 13.5", "6.8 to 12.0", "6.7 to 11.0"], "rev-vdW-DF2": ["7.5 to 15.4", "7.3 to 13.5", "7.2 to 12.2"], "optB88-vdW": ["4.8 to 12.3", "5.1 to 11.0", "5.3 to 10.1"], "spread": [3.1, 2.5, 2.1]}}, "at_250_C": {"the inhibitor": "By r²SCAN+rVV10, on Mo(110) the inhibitor stays unless it decomposes, and on Si₃N₄ it reacts too slowly to stay. On Mo(110) one more molecule would still lower the free energy, by about 0.7 eV, so a real layer may be denser, and may block better. On Mo(110) no rate is given for the layer's loss by heat. The film's own surface is like Mo(110), so in this model further doses of the inhibitor would fare on the film as they do there.", "without the inhibitor": "By r²SCAN+rVV10, on Mo(110) the precursor binds by 5.9 eV and stays, and is assumed to be taken up at every collision, which is an upper limit, as any barrier on its way in is left out. On Mo(110) its bound state already has a bond far longer than in the gas, and so is partly reacted. On Si₃N₄ the precursor is taken up by reacting (Mo(cht)(CO)₃ → Mo(cht)(CO)₂* + CO), at about 10^-8 s⁻¹, or at very roughly 10^-3 s⁻¹ if the product of another path (N–H* + Mo(cht)(CO)₃ → N–Mo(CO)₃(cht·H)*), which can fall back, is used up at once. Its calculated uptake is at least tenfold faster on Mo(110) by all 3 methods."}}, "run_times": {"about": "Measured hours of all the calculations that this pair draws on, most of which other records share. A card is a GPU.", "programs": ["dft", "dft", "PET-MAD-S 1.6.0", "simple-dftd3 1.7"], "r²SCAN+rVV10": {"core_hours": 1272.52, "card_hours": 0.75}, "rev-vdW-DF2": {"core_hours": 117.52}, "optB88-vdW": {"core_hours": 111.69}, "HSE06-D3(BJ)": {"core_hours": 3.04, "card_hours": 0.1}, "ωB97M-V": {"core_hours": 12.97, "card_hours": 0.18}, "searches, and other runs": {"core_hours": 406.88, "card_hours": 0.23}}}